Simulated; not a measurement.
{"formula": "ZrNbO4", "space_group": "C2/m", "property": "surface energy and band edges", "of": {"face": "(0 0 1)", "termination": "O, with NbO2 at 0.10 Å beneath it as cut"}, "method": {"name": "r²SCAN on a slab, with HSE06 for the band edges that are marked so", "program": "dft", "known_error": "In our tests on ten faces, ionisation energies were on average 0.4 eV off in HSE06 and 0.8 in r²SCAN, and up to 1.1 and 1.7 too low (MgO), and seven faces' affinities 0.3 and 0.4 eV off on average, and up to 0.9 and 1.2; the surface energy is untested."}, "notes": ["The band edges given are the crystal's own.", "The surface stress is rough: in our test on one face of a metal, it went from 0.8 to 1.9 N/m with the mesh and the thickness.", "The cut breaks 7.7 Nb–O (2.15 Å), 7.7 Zr–O (2.46 Å) and 3.8 Nb–Nb (2.71 Å) bonds per nm², for the two new faces together.", "The slab is bare and stoichiometric. A learned potential (PET-OMat) chose its cut and starting positions, from which r²SCAN relaxed it, with its middle held. A reconstruction may have been missed."], "caution": "Some of these results are doubtful; see the notes after them.", "values": {"surface_energy_J_per_m2": 0.79, "ionisation_energy_eV": 3.09, "electron_affinity_eV": 2.8, "ionisation_energy_hse06_eV": 3.51, "electron_affinity_hse06_eV": 2.4, "work_function_eV": 2.41, "gap_at_face_eV": 0.0, "tensile_surface_stress_averaged_over_directions_N_per_m": 2.8, "outer_atoms_move_out_from_slab_middle_A": {"O": 0.03}}, "structure": {"cell": {"a": 13.451, "b": 3.884, "c": 6.87, "beta": 110.43}, "sites": [["Zr", "4i", 0.1924, 0, 0.2674], ["Nb", "4i", 0.0924, 0, 0.6643], ["O", "4i", 0.0561, 0, 0.334], ["O", "4i", 0.1416, 0, 0.9729], ["O", "4i", 0.2578, 0, 0.6501], ["O", "4i", 0.3732, 0, 0.3351]], "relaxed_in": "r²SCAN", "starting_structure": "a calculated one from the Open Quantum Materials Database", "slab": {"atoms": 36, "thickness_A": 19.3, "surface_cell": {"a": 3.88, "b": 7.0, "gamma": 73.9}}}, "ground_state": {"method": "r²SCAN", "program": "dft", "energy_above_hull_meV_per_atom": 110, "magnetic_order": "none"}, "notes_on_the_results": {"notes": ["The face has states of its own at the Fermi level. Moments or a larger reconstruction could open a gap and lower the energy.", "In the slab's middle the Fermi level lies 0.4 eV above the crystal's gap. In a thick crystal, charge would pass between the face and the inside and bend the bands, so the ionisation energy and the affinity may be too high by about as much.", "HSE06 was run on a mesh that is coarse for a slab with no gap, so its band edges are less sure.", "The remaining notes are on the crystal's structure and ground state.", "Another structure of this formula, one from the Materials Project in space group C2/c, lies 30 meV per atom below the crystal.", "In r²SCAN, a gap as narrow as this crystal's is often half the real one, or less."]}, "run_times": {"this_property": ["The learned potential PET-OMat, first guess at the structure, which DFT may not use (12 atoms): 12 s on 4 vCPUs (AMD EPYC).", "The learned potential PET-OMat, screening and relaxations of candidate slabs, 3 runs (at most 128 atoms): from 57 s (1 face) to 8.6 min (15 faces) on 16 vCPUs (AMD EPYC), summing to 11 min.", "r²SCAN relaxation in a fixed cell, 8 runs (cell with vacuum): from 21 s (24 atoms, 36 k-points, 7 steps) to 2.3 min (108 atoms, 8 k-points, 9 steps) on 16 vCPUs, summing to 7.7 min.", "r²SCAN single point, 6 runs: from 17 s (24 atoms, 18 k-points, cell with vacuum) to 2.6 min (12 atoms, 1,232 k-points) on 4 vCPUs, summing to 7.4 min.", "r²SCAN single point, 5 runs: from 20 s (12 atoms, 1,232 k-points) to 97 s (36 atoms, 112 k-points, cell with vacuum) on 16 vCPUs, summing to 3.5 min.", "r²SCAN single point (108 atoms, 15 k-points, cell with vacuum): 4 s on one H100 GPU.", "HSE06 single point with band energies (12 atoms, 108 k-points, bands at 2 k-points): 61 s on 16 vCPUs (Intel Xeon).", "r²SCAN single point with band energies, 2 runs (12 atoms, bands at 1 k-point): 7 s (108 k-points) and 28 s (135 k-points) on 4 vCPUs (AMD EPYC).", "r²SCAN single point with band energies (108 atoms, 15 k-points, bands at 17 k-points, cell with vacuum): 2.8 min on 16 vCPUs (Intel Xeon).", "HSE06 single point, 3 runs (cell with vacuum): from 65 s (24 atoms, 18 k-points) to 4.1 min (72 atoms, 6 k-points) on 16 vCPUs (Intel Xeon), summing to 6.5 min.", "Together these used 9.1 vCPU-hours and 4 s of an H100.", "These runs were for 3 cuts of its faces together."]}}